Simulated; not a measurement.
{"property": "hyperfine couplings of a paramagnetic defect, as ESR and ENDOR would see them", "host": "rutile GeO₂", "formula": "GeO2", "defect": "Tc on a site of Ge", "symbol": "Tc_Ge", "charge": 2, "spin_S": "1/2", "method": "Every coupling is calculated by DFT, and not measured, in the plane-wave PAW program VASP 6.6.1 (a patched build), with the tensors as in Szász, Hornos, Marsman and Gali (Phys. Rev. B 88, 075202). Each is under its method's name: the screened hybrid HSE06; DD-PBE0, an unscreened hybrid with a share of 1/ε∞ = 0.249 of exact exchange (with ε∞ from r²SCAN in our DFT code); the meta-GGA r²SCAN; or the GGA PBEsol. With less exact exchange a trapped carrier tends to spread further. The cell has 144 sites, on r²SCAN's lattice from our DFT code, with the Γ point alone, a cutoff of 400 eV and the PAW files Ge_d_GW, O and Tc_sv_GW. The starting structure and the spin came from an earlier search over sites, shapes and spins, in r²SCAN and HSE06 in our DFT code. HSE06 relaxed it at that spin, aiming at forces under 0.05 eV/Å. Each method was then made self-consistent at that one structure and spin, from HSE06's orbitals. The contact term includes VASP's perturbative term for the core's polarisation at O and Tc, which VASP finds with a GGA's potential in every method. It leaves out the frozen core's polarisation at Ge. The calculation is scalar-relativistic, with no spin–orbit coupling, and so has no g shift and no orbital term. It has no vibrations either. Nuclear spins, moments and abundances are from EasySpin's table, after Stone (IAEA INDC(NDS)-0658 and 0650).", "lab_check": "For transition-metal guests' own nuclei, the method missed its check against 28 measured couplings: HSE06's median error in a coupling's size was 39%, with 8 within 30%. DD-PBE0's was 39%, r²SCAN's 51% and PBEsol's 48%. Even the 16 d³ and d⁵ ions of V to Fe, which have little orbital moment, were all too small in size in HSE06, by 30 to 57%. The 5 d⁷ and d⁸ ions of Co, Ni and Cu, whose orbital term is left out, were all too large, by 15 to 216%. For nuclei other than transition-metal guests' own, the method passed its check against 73 measured couplings of 45 centres: HSE06's median error in a coupling's size was 7%, with 65 within 30%. DD-PBE0's was 7%, r²SCAN's 10% and PBEsol's 19%. HSE06's median error in 16 measured quadrupole couplings' sizes was 8%, and 58 of 71 centres had the point group of their source's model. Signs weren't checked, and many of the measured values were read from abstracts or from others' tables. Another 8 measured centres have no finished calculation.", "known_error": "In tests in HSE06 on a few centres, the largest coupling of the atom with the most spin changed by up to 7% in a cell twice as large (5 centres, in SiC, AlN, Si₃N₄ and HfO₂), by up to 3% with a higher cutoff and finer grids (9 centres), and by under 1% when relaxed further (10). In the first two of those tests, weaker couplings changed by up to 11% and 6%. All of those were at the Γ point. For five more centres in smaller cells of InGaZnO₄, In₂O₃ and ZnO, three of them at a mean-value point, the higher cutoff and finer grids changed none by over 4%. In narrower gaps the spin reaches further, and the errors are larger: for Se⁺ in Si, in PBEsol, 512 sites on a mesh changed the nearest Si's coupling by about 20%, and a weaker one by over a factor of two. Each PAW file was tested on a few small radicals or free ions, against all-electron X2C in PySCF in the same functional, with the coupling's operator by our own code. Each isotope below has VASP's error in a for the worst test with s-like spin, and for the worst with pure p or d spin, whose a comes from polarisation alone, where there was such a test. Those errors are percentages of the all-electron HSE06 value, and a positive one lies on the side away from zero. With p or d spin, much of r²SCAN's and PBEsol's difference from HSE06 in a is this error in the core's treatment, so b and the atoms' spins compare the functionals more fairly. The field gradients weren't tested in that way. Quadrupole couplings of B, Zn, Ga, Ge and In may be somewhat off. Searching 47 defects again, with three times the random moves, found a state that was over 0.1 eV lower at 5 of their 154 stable charges (3%), all in oxides.", "definitions": "Couplings are for H = S·A·I, with the state's whole spin S, and include the sign of the isotope's magnetic moment. The isotropic part a is the contact term. The axial part b is half of the dipolar principal value of largest size, so an axial tensor has a + 2b along its axis and a − b across it. At g = 2, 28.0 MHz splits a line by 1 mT. Vzz is the electric field gradient's principal value of largest size, and η is |Vxx − Vyy|/|Vzz|. In the methods other than HSE06, b and Vzz are from the principal values whose axes lie nearest to HSE06's. An atom's spin is the net spin, in electrons, of all the space that is nearer to it than to any other atom, so a vacancy's is shared among its neighbours. The parts by angular momentum are those within its PAW sphere, which misses much of a diffuse orbital and can take in some of a neighbour's. Places are in Å from the defect's middle. They and the axes are in the Cartesian frame of the primitive cell below. A small v is a vacancy.", "notes": ["Spin lies in the d shell of Tc. Except in high-spin d⁵ and octahedral d³, the missing orbital term can change its couplings by up to a factor of three, or even their sign."], "structure_in_HSE06": {"in_words": "One Tc lies on a 6-fold site of Ge, with 6 O at 1.88 Å.", "atoms_as_element_x_y_z_spin": ["Tc 0.00 0.00 0.00 0.85", "O -1.33 1.33 0.00 -0.01", "O 1.33 -1.33 0.00 -0.01", "O -0.85 -0.85 -1.45 0.02", "O 0.85 0.85 -1.45 0.02", "O 0.85 0.85 1.45 0.02", "O -0.85 -0.85 1.45 0.02"]}, "spin_on_all_atoms_by_element": {"HSE06": {"Ge": 0.05, "O": 0.1, "Tc": 0.85}, "DD-PBE0": {"Ge": 0.05, "O": 0.1, "Tc": 0.85}, "r²SCAN": {"Ge": 0.06, "O": 0.12, "Tc": 0.82}, "PBEsol": {"Ge": 0.06, "O": 0.21, "Tc": 0.73}}, "isotopes": {"⁹⁹Tc": {"I": "9/2", "γ/2π_MHz/T": 9.629, "Q_barn": -0.129, "natural_abundance_percent": 0.0, "tests_on_radicals": {"with pure d spin": {"all_electron_a_in_HSE06_MHz": -621, "VASP's_error_percent": {"HSE06": 1, "r²SCAN": 2, "PBEsol": 0}}}}, "⁷³Ge": {"I": "9/2", "γ/2π_MHz/T": -1.49, "Q_barn": -0.19, "natural_abundance_percent": 7.73, "tests_on_radicals": {"with s-like spin": {"all_electron_a_in_HSE06_MHz": -209, "VASP's_error_percent": {"HSE06": -3, "r²SCAN": -4, "PBEsol": 0}}, "with pure p spin": {"all_electron_a_in_HSE06_MHz": -60.2, "VASP's_error_percent": {"HSE06": -12, "r²SCAN": -18, "PBEsol": 1}}, "VASP's_error_in_b_in_HSE06_percent": -1}}, "¹⁷O": {"I": "5/2", "γ/2π_MHz/T": -5.774, "Q_barn": -0.0256, "natural_abundance_percent": 0.038, "tests_on_radicals": {"with s-like spin": {"all_electron_a_in_HSE06_MHz": -275, "VASP's_error_percent": {"HSE06": 3, "r²SCAN": 15, "PBEsol": 6}}, "with pure p spin": {"all_electron_a_in_HSE06_MHz": -58.8, "VASP's_error_percent": {"HSE06": 5, "r²SCAN": 69, "PBEsol": 19}}, "VASP's_error_in_b_in_HSE06_percent": 2}}}, "about_the_shells": "No symmetry was imposed on the runs. The approximate point group has those of the crystal's operations that keep the nearby atoms within 0.07 Å (0.2 Å in a flexible network, if its bonds match), and the main spins and their couplings within 15%, in HSE06 or on a mesh if one was run. Spins and tensors are averaged over it, since the supercell and its k-point often have less symmetry than the defect. Where they split like nuclei by more than that, the group found is too low. A shell is the nuclei of one element that lie about as far from the defect's middle and whose principal values match within about 5% of the largest, by symmetry or by chance. Its values are their mean, and its place, neighbours and axis are those of one of them. Only the defect's own atoms, those with the most spin and the most strongly coupled are given, and none that lies nearly as close to the defect's image in the next cell. The values are for one frozen structure, whose spin can be gathered on fewer atoms than ESR finds. A real centre that hops or tunnels between like distortions shows their average, and one on another of the host's sites may differ.", "approximate_point_group": "D2h", "shells": [{"nucleus": "⁹⁹Tc", "count": 1, "role": "the defect's own and the one with the most spin in HSE06", "place_Å": "0.00 0.00 0.00", "neighbours": "6 O at 1.88 Å", "spin_on_each_atom": {"HSE06": 0.846, "DD-PBE0": 0.846, "r²SCAN": 0.825, "PBEsol": 0.729}, "spin_in_its_sphere_in_HSE06": {"s": 0.006, "p": 0.004, "d": 0.829, "f": 0.002}, "isotropic_a_MHz": {"HSE06": -251, "DD-PBE0": -269, "r²SCAN": -247, "PBEsol": -122}, "core's_part_of_a_in_HSE06_MHz": -88.2, "axial_b_MHz": {"HSE06": -136, "DD-PBE0": -136, "r²SCAN": -121, "PBEsol": -124}, "principal_values_in_HSE06_MHz": [-523, -144, -87.5], "axis_of_b_in_HSE06": "0.71 -0.71 0.00", "quadrupole_coupling_eQVzz/h_MHz": {"HSE06": -37.9, "DD-PBE0": -37.9, "r²SCAN": -34.2, "PBEsol": -33.8}, "η_in_HSE06": 0.92}, {"nucleus": "⁷³Ge", "count": 2, "place_Å": "0.00 0.00 2.96", "from_the_nearest_atom_with_the_most_spin_Å": 2.96, "neighbours": "6 O at 1.84 to 1.92 Å", "spin_on_each_atom": {"HSE06": 0.017, "DD-PBE0": 0.017, "r²SCAN": 0.019, "PBEsol": 0.021}, "spin_in_its_sphere_in_HSE06": {"s": 0.01, "p": 0.011, "d": 0.002}, "isotropic_a_MHz": {"HSE06": -31.9, "DD-PBE0": -31.9, "r²SCAN": -39.4, "PBEsol": -44.1}, "axial_b_MHz": {"HSE06": -1.29, "DD-PBE0": -1.3, "r²SCAN": -1.3, "PBEsol": -1.39}, "principal_values_in_HSE06_MHz": [-34.5, -30.8, -30.5], "axis_of_b_in_HSE06": "0.00 0.00 1.00", "quadrupole_coupling_eQVzz/h_MHz": {"HSE06": 11.6, "DD-PBE0": 11.6, "r²SCAN": 11.1, "PBEsol": 11.1}, "η_in_HSE06": 0.37}, {"nucleus": "¹⁷O", "count": 4, "place_Å": "-0.85 -0.85 1.45", "from_the_nearest_atom_with_the_most_spin_Å": 1.88, "neighbours": "1 Tc at 1.88 Å and 2 Ge at 1.92 to 1.99 Å", "spin_on_each_atom": {"HSE06": 0.019, "DD-PBE0": 0.019, "r²SCAN": 0.022, "PBEsol": 0.032}, "spin_in_its_sphere_in_HSE06": {"p": -0.004}, "isotropic_a_MHz": {"HSE06": 2.27, "DD-PBE0": 2.36, "r²SCAN": -1.8, "PBEsol": -0.1}, "core's_part_of_a_in_HSE06_MHz": -0.36, "axial_b_MHz": {"HSE06": -6.46, "DD-PBE0": -6.45, "r²SCAN": -6.01, "PBEsol": -5.68}, "principal_values_in_HSE06_MHz": [13.3, -10.7, 4.13], "axis_of_b_in_HSE06": "0.62 0.62 0.48", "quadrupole_coupling_eQVzz/h_MHz": {"HSE06": 2.6, "DD-PBE0": 2.59, "r²SCAN": 2.52, "PBEsol": 2.58}, "η_in_HSE06": 0.31}, {"nucleus": "¹⁷O", "count": 4, "place_Å": "-1.34 1.34 2.87", "from_the_nearest_atom_with_the_most_spin_Å": 3.44, "neighbours": "3 Ge at 1.89 to 1.90 Å", "spin_on_each_atom": {"HSE06": 0.009, "DD-PBE0": 0.009, "r²SCAN": 0.01, "PBEsol": 0.013}, "spin_in_its_sphere_in_HSE06": {"s": 0.001, "p": 0.007}, "isotropic_a_MHz": {"HSE06": -5.36, "DD-PBE0": -5.34, "r²SCAN": -6.46, "PBEsol": -6.29}, "core's_part_of_a_in_HSE06_MHz": 1.18, "axial_b_MHz": {"HSE06": -1.77, "DD-PBE0": -1.77, "r²SCAN": -1.99, "PBEsol": -2.41}, "principal_values_in_HSE06_MHz": [-8.89, -3.79, -3.4], "axis_of_b_in_HSE06": "0.70 -0.70 -0.16", "quadrupole_coupling_eQVzz/h_MHz": {"HSE06": 8.26, "DD-PBE0": 8.25, "r²SCAN": 8.07, "PBEsol": 8.03}, "η_in_HSE06": 0.16}, {"nucleus": "¹⁷O", "count": 2, "place_Å": "-1.33 1.33 0.00", "from_the_nearest_atom_with_the_most_spin_Å": 1.88, "neighbours": "1 Tc at 1.88 Å and 2 Ge at 1.96 Å", "spin_on_each_atom": {"HSE06": -0.011, "DD-PBE0": -0.011, "r²SCAN": -0.012, "PBEsol": -0.007}, "spin_in_its_sphere_in_HSE06": {"p": -0.016}, "isotropic_a_MHz": {"HSE06": 1.78, "DD-PBE0": 1.72, "r²SCAN": 1.56, "PBEsol": 1.12}, "core's_part_of_a_in_HSE06_MHz": -2.61, "axial_b_MHz": {"HSE06": 1.8, "DD-PBE0": 1.78, "r²SCAN": 1.71, "PBEsol": 1.32}, "principal_values_in_HSE06_MHz": [5.39, -0.28, 0.22], "axis_of_b_in_HSE06": "0.71 0.71 0.00", "quadrupole_coupling_eQVzz/h_MHz": {"HSE06": 3.87, "DD-PBE0": 3.86, "r²SCAN": 3.72, "PBEsol": 3.71}, "η_in_HSE06": 0.19}, {"nucleus": "⁷³Ge", "count": 4, "place_Å": "-2.25 -2.26 1.44", "from_the_nearest_atom_with_the_most_spin_Å": 3.5, "neighbours": "6 O at 1.85 to 1.99 Å", "spin_on_each_atom": {"HSE06": 0.004, "DD-PBE0": 0.004, "r²SCAN": 0.004, "PBEsol": 0.004}, "spin_in_its_sphere_in_HSE06": {"s": 0.001, "p": 0.002, "d": 0.001}, "isotropic_a_MHz": {"HSE06": -3.3, "DD-PBE0": -3.29, "r²SCAN": -4.54, "PBEsol": -5.39}, "axial_b_MHz": {"HSE06": -0.33, "DD-PBE0": -0.34, "r²SCAN": -0.35, "PBEsol": -0.34}, "principal_values_in_HSE06_MHz": [-3.96, -2.99, -2.93], "axis_of_b_in_HSE06": "0.69 0.69 -0.18", "quadrupole_coupling_eQVzz/h_MHz": {"HSE06": -21.6, "DD-PBE0": -21.6, "r²SCAN": -19.6, "PBEsol": -18.5}, "η_in_HSE06": 0.96}, {"nucleus": "¹⁷O", "count": 8, "place_Å": "-1.35 -3.05 2.87", "from_the_nearest_atom_with_the_most_spin_Å": 4.4, "neighbours": "3 Ge at 1.87 to 1.92 Å", "spin_on_each_atom": {"HSE06": 0.002, "DD-PBE0": 0.002, "r²SCAN": 0.002, "PBEsol": 0.003}, "spin_in_its_sphere_in_HSE06": {"p": 0.001}, "isotropic_a_MHz": {"HSE06": -0.51, "DD-PBE0": -0.49, "r²SCAN": -0.69, "PBEsol": -0.58}, "core's_part_of_a_in_HSE06_MHz": 0.21, "axial_b_MHz": {"HSE06": -0.45, "DD-PBE0": -0.45, "r²SCAN": -0.54, "PBEsol": -0.67}, "principal_values_in_HSE06_MHz": [-1.4, -0.13, 0.0], "axis_of_b_in_HSE06": "-0.02 -0.62 0.79", "quadrupole_coupling_eQVzz/h_MHz": {"HSE06": 7.92, "DD-PBE0": 7.91, "r²SCAN": 7.71, "PBEsol": 7.65}, "η_in_HSE06": 0.06}, {"nucleus": "¹⁷O", "count": 4, "place_Å": "1.35 3.04 0.00", "from_the_nearest_atom_with_the_most_spin_Å": 3.33, "neighbours": "3 Ge at 1.88 to 1.93 Å", "spin_on_each_atom": {"HSE06": 0.0, "DD-PBE0": 0.0, "r²SCAN": 0.0, "PBEsol": 0.001}, "isotropic_a_MHz": {"HSE06": -0.46, "DD-PBE0": -0.47, "r²SCAN": -0.56, "PBEsol": -0.71}, "core's_part_of_a_in_HSE06_MHz": -0.06, "axial_b_MHz": {"HSE06": -0.27, "DD-PBE0": -0.27, "r²SCAN": -0.26, "PBEsol": -0.34}, "principal_values_in_HSE06_MHz": [-1.01, -0.45, 0.07], "quadrupole_coupling_eQVzz/h_MHz": {"HSE06": 7.85, "DD-PBE0": 7.84, "r²SCAN": 7.68, "PBEsol": 7.66}, "η_in_HSE06": 0.01}], "agreement_between_methods": {"about": "Each is against HSE06. The overlap is 1 − Σ|s − s′|/Σ(|s| + |s′|) over all atoms, and is 1 where their spins are the same. The counts and the mean are over the shells above that have a principal value of 5 MHz or more in HSE06, and the mean is of the changes' sizes, in the principal value whose axis lies nearest to that of HSE06's largest. DD-PBE0 has nearly HSE06's share of exact exchange in this host, so their agreement is little test.", "DD-PBE0": {"overlap_of_the_atoms'_spins": 1.0, "shells_with_the_same_sign_of_a": "5 of 5", "same_strongest_shell": true, "mean_change_in_the_largest_principal_value_percent": 1}, "r²SCAN": {"overlap_of_the_atoms'_spins": 0.97, "shells_with_the_same_sign_of_a": "4 of 5", "same_strongest_shell": true, "mean_change_in_the_largest_principal_value_percent": 17}, "PBEsol": {"overlap_of_the_atoms'_spins": 0.89, "shells_with_the_same_sign_of_a": "4 of 5", "same_strongest_shell": true, "mean_change_in_the_largest_principal_value_percent": 32}}, "host_crystal": {"space_group": "P4_2/mnm", "primitive_cell_Å": ["0.0000 0.0000 2.8701", "4.4116 0.0000 0.0000", "0.0000 4.4116 0.0000"], "supercell_matrix": [[3, 0, 2], [-3, 2, 0], [-3, 0, 2]], "nearest_image_Å": 12.3}, "run_times": ["a rough start in PBEsol or PBEsol+U, an HSE06 relaxation, and the couplings in HSE06 and then in the three other methods, in VASP (144 atoms): 6,898 s on 16 vCPUs (AMD EPYC)."]}